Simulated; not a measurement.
{"formula": "La3Ir3Sb4", "space_group": "I-43d", "property": "orbital make-up of the electronic states", "method": {"name": "r²SCAN, with Löwdin's projections of the states", "program": "our DFT code", "known_error": "In our tests on 61 crystals, our DFT code and VASP agreed within 0.05 eV on a centre and 1 point on a share nine times in ten, but another choice of orbitals often changes a share by 10 to 60% of itself, and typically moves a centre by 0.1 eV, or by 0.3 for an early metal's d and 0.7 for a metal's p."}, "notes": ["Our DFT code projects the states on free atoms' orbitals, made orthogonal by Löwdin's method, and our own script averages over energy, so counts and shares are approximate.", "A shell's centre is the mean energy of the middle 80% of its filled states, over all its element's atoms, and its marks are the means around their 10% and 90% points. Its count includes its share of the bonds, so a formally empty shell has one too.", "Energies are from the Fermi level, and states are counted down to −12 eV, or −17 for La 5d, Sb 5s and Sb 5p. A shell may have gaps between its marks, so its centre is a mean and needn't be a level. Weight in a distant band can pull a mark far out, and the centre too.", "Densities of states are of both spins, and are converged to about 5%, except beside narrow peaks and in dips. Those at the Fermi level are averaged over about 0.1 eV, so beside a steep edge they take in its tail.", "The rest of the states lies in shells that aren't named, such as most elements' outer s, or in no orbital, as between the atoms. Most metals' empty p shells aren't projected on, so their neighbours' counts and shares take in part of that weight.", "The d shell of La is wide enough to take in part of the neighbours' states, so its weight in the filled states and at the Fermi level can be too high.", "The f shell of La is empty in the free atom, so its count is mixed in from other states, and its weight in the filled states and at the Fermi level depends much on the projection.", "These states are calculated without spin–orbit coupling, which would split Ir 5d and Sb 5p."], "values": {"filled_shells": {"La 5d": {"electrons_per_atom": 2.2, "centre_eV": -2.7, "lower_mark_eV": null, "upper_mark_eV": -0.3}, "La 4f": {"electrons_per_atom": 0.2, "centre_eV": -1.91, "lower_mark_eV": -4.3, "upper_mark_eV": -0.3}, "Ir 5d": {"electrons_per_atom": 8.1, "centre_eV": -2.54, "lower_mark_eV": -4.2, "upper_mark_eV": -0.9}, "Sb 5s": {"electrons_per_atom": 1.6, "centre_eV": -9.66, "lower_mark_eV": -10.4, "upper_mark_eV": -5.6}, "Sb 5p": {"electrons_per_atom": 3.4, "centre_eV": -3.14, "lower_mark_eV": -5.4, "upper_mark_eV": -0.6}}, "states_at_the_fermi_level_per_eV_per_atom": 0.7, "mean_states_per_eV_per_atom_in_ranges_from_the_fermi_level": {"−1.5 to 0 eV": 0.72, "−0.3 to 0 eV": 0.9, "0 to 0.3 eV": 1.14, "0 to 1.5 eV": 0.4}, "shares_at_the_fermi_level_percent": {"Sb 5p": 33, "Ir 5d": 29, "La 5d": 26, "La 4f": 4, "Sb 5s": 1, "the rest": 7}, "states_at_the_fermi_level_per_eV_per_atom_of_its_element": {"La 5d": 0.61, "La 4f": 0.089, "Ir 5d": 0.67, "Sb 5s": 0.023, "Sb 5p": 0.57}}, "structure": {"cell": {"a": 9.978}, "sites": [["La", "12a", 0.375, 0, 0.25], ["Ir", "12b", 0.875, 0, 0.25], ["Sb", "16c", 0.0759, 0.0759, 0.0759]], "relaxed_in": "r²SCAN", "starting_structure": "a calculated one from the Alexandria database"}, "ground_state": {"method": "r²SCAN", "program": "our DFT code", "energy_above_hull_meV_per_atom": 113, "magnetic_order": "none"}, "notes_on_the_results": {"notes": ["Part of La 5d lies far down, among the s bands, which pull its lower mark down to −7.7 eV, so that isn't given as a value.", "Within 1.5 eV of the Fermi level the density of states, per eV and atom and averaged over about 0.1 eV, is highest (1.22) at +0.10 eV. It stays above half of that from −0.42 to +0.58 eV. Unaveraged, it is under 0.002, as in a gap or a very light band, from about +0.65 to +1.70 eV."]}, "run_times": {"this_property": ["Our DFT code, r²SCAN single point with density of states (20 atoms, 5×5×5 k-mesh, 10×10×10 k-mesh for the density of states): 98 s on 16 vCPUs (Intel Xeon)."]}}